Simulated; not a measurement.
{"formula": "FeSe2", "space_group": "Pnnm", "property": "band gap under pressure", "method": {"name": "r²SCAN, from cells of slightly less and more volume with the shape and atoms relaxed, at 0 K", "program": "dft", "known_error": "In our tests of r²SCAN on nine mostly stiff crystals without moments, the gap's dE/d ln V was on average 1.0 eV from the measured one and its dE/dP 7 meV per GPa, though a soft crystal's error per GPa can be many times that."}, "caution": "Some of these results are doubtful; see the notes after them.", "values": {"gap_slope_with_pressure_meV_per_GPa": 3.7, "gap_slope_with_log_volume_eV": -0.47, "least_direct_gap_slope_with_log_volume_eV": -1.67, "hydrostatic_bulk_modulus_GPa": 125}, "measured": ["The measured bulk modulus is 114.1 GPa, with its pressure derivative fixed at 4.6, at room temperature, by X-ray diffraction under pressure, on a single crystal (Lavina et al., Crystals, 2018).", "A bulk modulus that is fitted to volumes under pressure depends on how fast the fit lets it rise with pressure, and can be off by several per cent. At room temperature it also tends to lie below its value at 0 K.", "Measured: bulk modulus 121.6 GPa (marcasite-type orthorhombic, single crystal, 300 K, single-crystal X-ray microdiffraction in diamond anvil cell)."], "structure": {"cell": {"a": 4.783, "b": 5.759, "c": 3.583}, "sites": [["Fe", "2a", 0, 0, 0], ["Se", "4g", 0.2133, 0.3697, 0]], "relaxed_in": "r²SCAN", "starting_structure": "a measured one from the Crystallography Open Database"}, "ground_state": {"method": "r²SCAN", "program": "dft", "energy_above_hull_meV_per_atom": 21, "band_gap_eV": 0.79, "magnetic_order": "none"}, "notes_on_the_results": {"notes": ["With 2% less and more volume (steps of 0.02 in ln V), and the shape and atoms relaxed, the pressure changes by +2.62 and −2.38 GPa, which is a bulk modulus of 125 GPa. Each 1% of volume changes a by 0.33%, b by 0.32% and c by 0.35%.", "The r²SCAN gap changes by +10 meV when squeezed and by −9 meV when stretched, so dE/d ln V is −0.47 eV and dE/dP is 3.7 meV per GPa.", "The least direct gap changes by +34 meV when squeezed and by −33 meV when stretched, so its dE/d ln V is −1.67 eV and its dE/dP is 13.4 meV per GPa.", "A slope of under 1 eV in the volume is within the method's error, so even its sign is unsure.", "The remaining notes are on the crystal's structure and ground state.", "At its size, the gap in r²SCAN is typically 20 to 40% too narrow, by our tests, and can be under half the real one."]}, "run_times": {"this_property": ["r²SCAN relaxation in a fixed cell, 6 runs (6 atoms, 400 k-points): from 10 s (2 steps) to 16 s (3 steps) on 4 vCPUs (AMD EPYC), summing to 71 s.", "r²SCAN single point with band energies, 3 runs (6 atoms): from 7 s (240 k-points, bands at 75 k-points) to 8 s (224 k-points, bands at 83 k-points) on 4 vCPUs (AMD EPYC), summing to 23 s.", "Together these used 6.3 vCPU-minutes."]}}